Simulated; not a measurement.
{"series": "A molecule breaks one of a surface atom's bonds (the etchant: HF; the proton's relay: none; the surface: Si₀.₅Ge₀.₅(100)-(2×1), with one H on each dimer atom; the site: 4; the atom's end groups at first: F; the kind of bond: one to the solid; the earlier steps' gas: HF)", "what_changes": "the number of earlier steps on that atom, and where an atom has unlike bonds the one that breaks", "about": "These values are gathered from the members' own records, and the series may have further members that aren't given here. A pair of members is compared in the methods that have both. The methods disagree on it if two put it in opposite orders, each by more than any stated margin, and it's otherwise too close to tell if one is within that margin. Signs are counted likewise. A percentage is null where the mean size is within the margin. Agreement between methods doesn't show that they're right.", "quantities": [{"quantity": "the barrier from the lowest earlier minimum on the surface to the saddle, in eV", "methods_and_checks": [{"for": ["0, (*Ge)₂(*GeH)SiF, bond to *GeH (a dimer bond)"], "about": "Plane-wave PAW DFT on slabs in the DFT code, with no zero-point terms. A learned potential proposed the structures, r²SCAN+rVV10 converged them, and any other method is a single point on those. Where 17 saddles from the same search were set against experiments, mostly for small molecules on silicon and metals, r²SCAN+rVV10's energy from the gas was off by 0.38 eV on average (70% of their mean size), and too low in 16. Against seven measured activation energies of eliminations from silanes, halodisilanes and germanes in the gas, r²SCAN+rVV10 with zero-point terms was off by 0.18 eV on average (8%), and missed our mark on the changes between like reactions (0.28 eV off, or about 100% of their mean size). On those molecules ωB97M-V (7%) and CCSD(T) (5%) met our marks. The highest step of one atom's removal didn't predict the measured activation energies of eight whole etches of Si and SiO₂, and missed our mark. Three of those, all by halogens or their atoms, had a stage for which no path to a stable product was found, and the other five were off by 0.8 eV on average (about 80%). RPBE has no dispersion term, so can put a state that dispersion binds, as it does a large adsorbed molecule, far too high. The methods' agreement is therefore also counted without it."}, {"for": ["1, (*Ge)₂SiF₂, bond to *Ge (a back bond)", "2, (*Ge)SiF₃, bond to *Ge (a back bond)"], "about": "Plane-wave PAW DFT on slabs in the DFT code, with no zero-point terms. A learned potential proposed the structures, r²SCAN+rVV10 converged them, and any other method is a single point on those. Where 17 saddles from the same search were set against experiments, mostly for small molecules on silicon and metals, r²SCAN+rVV10's energy from the gas was off by 0.38 eV on average (70% of their mean size), and too low in 16. Against seven measured activation energies of eliminations from silanes, halodisilanes and germanes in the gas, r²SCAN+rVV10 with zero-point terms was off by 0.18 eV on average (8%), and missed our mark on the changes between like reactions (0.28 eV off, or about 100% of their mean size). On those molecules ωB97M-V (7%) and CCSD(T) (5%) met our marks. The highest step of one atom's removal didn't predict the measured activation energies of eight whole etches of Si and SiO₂, and missed our mark. Three of those, all by halogens or their atoms, had a stage for which no path to a stable product was found, and the other five were off by 0.8 eV on average (about 80%). RPBE has no dispersion term, so can put a state that dispersion binds, as it does a large adsorbed molecule, far too high. The methods' agreement is therefore also counted without it. A value “on a cluster” is a hybrid's on the slab, corrected to the named method on a cluster that is cut from it, and so isn't independent of that hybrid's."}], "members": [{"member": "0, (*Ge)₂(*GeH)SiF, bond to *GeH (a dimer bond)", "note": "Its own record lists a doubt.", "r²SCAN+rVV10": 1.37, "HSE06-D3(BJ)": 1.47, "rev-vdW-DF2": 1.3, "RPBE": 1.39, "ωB97M-V": 1.51}, {"member": "1, (*Ge)₂SiF₂, bond to *Ge (a back bond)", "note": "Its own record lists a doubt.", "r²SCAN+rVV10": 1.37, "CCSD(T) on a cluster": 1.77, "HSE06-D3(BJ)": 1.57, "rev-vdW-DF2": 1.35, "RPBE": 1.45, "ωB97M-V": 1.67}, {"member": "2, (*Ge)SiF₃, bond to *Ge (a back bond)", "note": "Its own record lists a doubt. Earlier steps left its group in a pit, and the value includes the relief of any strain there.", "r²SCAN+rVV10": 1.4, "CCSD(T) on a cluster": 1.77, "HSE06-D3(BJ)": 1.6, "rev-vdW-DF2": 1.41, "RPBE": 1.54, "ωB97M-V": 1.64}], "agreement": {"margin": 0.03, "all methods but RPBE and CCSD(T) on a cluster": {"on_each_member's_sign": {"agree": 3, "disagree": 0}, "on_each_pair's_order": {"agree": 0, "disagree": 0, "too_close_to_tell": 3}}, "all methods": {"on_each_member's_sign": {"agree": 3, "disagree": 0}, "on_each_pair's_order": {"agree": 0, "disagree": 0, "too_close_to_tell": 3}}, "HSE06-D3(BJ) against r²SCAN+rVV10": {"on_each_member's_sign": {"agree": 3, "disagree": 0}, "on_each_pair's_order": {"agree": 0, "disagree": 0, "too_close_to_tell": 3}, "mean_difference": 0.167, "mean_absolute_difference_as_percent_of_the_mean_size": 12.1, "mean_absolute_difference_in_changes_between_members_as_percent_of_their_mean_size": null}, "rev-vdW-DF2 against r²SCAN+rVV10": {"on_each_member's_sign": {"agree": 3, "disagree": 0}, "on_each_pair's_order": {"agree": 0, "disagree": 0, "too_close_to_tell": 3}, "mean_difference": -0.0267, "mean_absolute_difference_as_percent_of_the_mean_size": 2.4, "mean_absolute_difference_in_changes_between_members_as_percent_of_their_mean_size": null}, "ωB97M-V against r²SCAN+rVV10": {"on_each_member's_sign": {"agree": 3, "disagree": 0}, "on_each_pair's_order": {"agree": 0, "disagree": 0, "too_close_to_tell": 3}, "mean_difference": 0.227, "mean_absolute_difference_as_percent_of_the_mean_size": 16.4, "mean_absolute_difference_in_changes_between_members_as_percent_of_their_mean_size": null}, "RPBE against r²SCAN+rVV10": {"on_each_member's_sign": {"agree": 3, "disagree": 0}, "on_each_pair's_order": {"agree": 0, "disagree": 0, "too_close_to_tell": 3}, "mean_difference": 0.08, "mean_absolute_difference_as_percent_of_the_mean_size": 5.8, "mean_absolute_difference_in_changes_between_members_as_percent_of_their_mean_size": null}, "CCSD(T) on a cluster against r²SCAN+rVV10": {"on_each_member's_sign": {"agree": 2, "disagree": 0}, "on_each_pair's_order": {"agree": 0, "disagree": 0, "too_close_to_tell": 1}, "mean_difference": 0.385, "mean_absolute_difference_as_percent_of_the_mean_size": 27.8, "mean_absolute_difference_in_changes_between_members_as_percent_of_their_mean_size": null}}}, {"quantity": "the largest rise on the whole way from the reactants to the products, any desorption included, in eV", "methods_and_checks": [{"for": ["0, (*Ge)₂(*GeH)SiF, bond to *GeH (a dimer bond)"], "about": "Plane-wave PAW DFT on slabs in the DFT code, with no zero-point terms. A learned potential proposed the structures, r²SCAN+rVV10 converged them, and any other method is a single point on those. Where 17 saddles from the same search were set against experiments, mostly for small molecules on silicon and metals, r²SCAN+rVV10's energy from the gas was off by 0.38 eV on average (70% of their mean size), and too low in 16. Against seven measured activation energies of eliminations from silanes, halodisilanes and germanes in the gas, r²SCAN+rVV10 with zero-point terms was off by 0.18 eV on average (8%), and missed our mark on the changes between like reactions (0.28 eV off, or about 100% of their mean size). On those molecules ωB97M-V (7%) and CCSD(T) (5%) met our marks. The highest step of one atom's removal didn't predict the measured activation energies of eight whole etches of Si and SiO₂, and missed our mark. Three of those, all by halogens or their atoms, had a stage for which no path to a stable product was found, and the other five were off by 0.8 eV on average (about 80%). RPBE has no dispersion term, so can put a state that dispersion binds, as it does a large adsorbed molecule, far too high. The methods' agreement is therefore also counted without it."}, {"for": ["1, (*Ge)₂SiF₂, bond to *Ge (a back bond)", "2, (*Ge)SiF₃, bond to *Ge (a back bond)"], "about": "Plane-wave PAW DFT on slabs in the DFT code, with no zero-point terms. A learned potential proposed the structures, r²SCAN+rVV10 converged them, and any other method is a single point on those. Where 17 saddles from the same search were set against experiments, mostly for small molecules on silicon and metals, r²SCAN+rVV10's energy from the gas was off by 0.38 eV on average (70% of their mean size), and too low in 16. Against seven measured activation energies of eliminations from silanes, halodisilanes and germanes in the gas, r²SCAN+rVV10 with zero-point terms was off by 0.18 eV on average (8%), and missed our mark on the changes between like reactions (0.28 eV off, or about 100% of their mean size). On those molecules ωB97M-V (7%) and CCSD(T) (5%) met our marks. The highest step of one atom's removal didn't predict the measured activation energies of eight whole etches of Si and SiO₂, and missed our mark. Three of those, all by halogens or their atoms, had a stage for which no path to a stable product was found, and the other five were off by 0.8 eV on average (about 80%). RPBE has no dispersion term, so can put a state that dispersion binds, as it does a large adsorbed molecule, far too high. The methods' agreement is therefore also counted without it. A value “on a cluster” is a hybrid's on the slab, corrected to the named method on a cluster that is cut from it, and so isn't independent of that hybrid's."}], "members": [{"member": "0, (*Ge)₂(*GeH)SiF, bond to *GeH (a dimer bond)", "note": "Its own record lists a doubt.", "r²SCAN+rVV10": 1.37, "HSE06-D3(BJ)": 1.47, "rev-vdW-DF2": 1.3, "RPBE": 1.39, "ωB97M-V": 1.51}, {"member": "1, (*Ge)₂SiF₂, bond to *Ge (a back bond)", "note": "Its own record lists a doubt.", "r²SCAN+rVV10": 1.37, "CCSD(T) on a cluster": 1.77, "HSE06-D3(BJ)": 1.57, "rev-vdW-DF2": 1.35, "RPBE": 1.45, "ωB97M-V": 1.67}, {"member": "2, (*Ge)SiF₃, bond to *Ge (a back bond)", "note": "Its own record lists a doubt. Earlier steps left its group in a pit, and the value includes the relief of any strain there.", "r²SCAN+rVV10": 1.4, "CCSD(T) on a cluster": 1.77, "HSE06-D3(BJ)": 1.6, "rev-vdW-DF2": 1.41, "RPBE": 1.54, "ωB97M-V": 1.64}], "agreement": {"margin": 0.03, "all methods but RPBE and CCSD(T) on a cluster": {"on_each_member's_sign": {"agree": 3, "disagree": 0}, "on_each_pair's_order": {"agree": 0, "disagree": 0, "too_close_to_tell": 3}}, "all methods": {"on_each_member's_sign": {"agree": 3, "disagree": 0}, "on_each_pair's_order": {"agree": 0, "disagree": 0, "too_close_to_tell": 3}}, "HSE06-D3(BJ) against r²SCAN+rVV10": {"on_each_member's_sign": {"agree": 3, "disagree": 0}, "on_each_pair's_order": {"agree": 0, "disagree": 0, "too_close_to_tell": 3}, "mean_difference": 0.167, "mean_absolute_difference_as_percent_of_the_mean_size": 12.1, "mean_absolute_difference_in_changes_between_members_as_percent_of_their_mean_size": null}, "rev-vdW-DF2 against r²SCAN+rVV10": {"on_each_member's_sign": {"agree": 3, "disagree": 0}, "on_each_pair's_order": {"agree": 0, "disagree": 0, "too_close_to_tell": 3}, "mean_difference": -0.0267, "mean_absolute_difference_as_percent_of_the_mean_size": 2.4, "mean_absolute_difference_in_changes_between_members_as_percent_of_their_mean_size": null}, "ωB97M-V against r²SCAN+rVV10": {"on_each_member's_sign": {"agree": 3, "disagree": 0}, "on_each_pair's_order": {"agree": 0, "disagree": 0, "too_close_to_tell": 3}, "mean_difference": 0.227, "mean_absolute_difference_as_percent_of_the_mean_size": 16.4, "mean_absolute_difference_in_changes_between_members_as_percent_of_their_mean_size": null}, "RPBE against r²SCAN+rVV10": {"on_each_member's_sign": {"agree": 3, "disagree": 0}, "on_each_pair's_order": {"agree": 0, "disagree": 0, "too_close_to_tell": 3}, "mean_difference": 0.08, "mean_absolute_difference_as_percent_of_the_mean_size": 5.8, "mean_absolute_difference_in_changes_between_members_as_percent_of_their_mean_size": null}, "CCSD(T) on a cluster against r²SCAN+rVV10": {"on_each_member's_sign": {"agree": 2, "disagree": 0}, "on_each_pair's_order": {"agree": 0, "disagree": 0, "too_close_to_tell": 1}, "mean_difference": 0.385, "mean_absolute_difference_as_percent_of_the_mean_size": 27.8, "mean_absolute_difference_in_changes_between_members_as_percent_of_their_mean_size": null}}}, {"quantity": "the saddle's energy from the gas, in eV", "methods_and_checks": [{"for": ["0, (*Ge)₂(*GeH)SiF, bond to *GeH (a dimer bond)"], "about": "Plane-wave PAW DFT on slabs in the DFT code, with no zero-point terms. A learned potential proposed the structures, r²SCAN+rVV10 converged them, and any other method is a single point on those. Where 17 saddles from the same search were set against experiments, mostly for small molecules on silicon and metals, r²SCAN+rVV10's energy from the gas was off by 0.38 eV on average (70% of their mean size), and too low in 16. Against seven measured activation energies of eliminations from silanes, halodisilanes and germanes in the gas, r²SCAN+rVV10 with zero-point terms was off by 0.18 eV on average (8%), and missed our mark on the changes between like reactions (0.28 eV off, or about 100% of their mean size). On those molecules ωB97M-V (7%) and CCSD(T) (5%) met our marks. The highest step of one atom's removal didn't predict the measured activation energies of eight whole etches of Si and SiO₂, and missed our mark. Three of those, all by halogens or their atoms, had a stage for which no path to a stable product was found, and the other five were off by 0.8 eV on average (about 80%). RPBE has no dispersion term, so can put a state that dispersion binds, as it does a large adsorbed molecule, far too high. The methods' agreement is therefore also counted without it."}, {"for": ["1, (*Ge)₂SiF₂, bond to *Ge (a back bond)", "2, (*Ge)SiF₃, bond to *Ge (a back bond)"], "about": "Plane-wave PAW DFT on slabs in the DFT code, with no zero-point terms. A learned potential proposed the structures, r²SCAN+rVV10 converged them, and any other method is a single point on those. Where 17 saddles from the same search were set against experiments, mostly for small molecules on silicon and metals, r²SCAN+rVV10's energy from the gas was off by 0.38 eV on average (70% of their mean size), and too low in 16. Against seven measured activation energies of eliminations from silanes, halodisilanes and germanes in the gas, r²SCAN+rVV10 with zero-point terms was off by 0.18 eV on average (8%), and missed our mark on the changes between like reactions (0.28 eV off, or about 100% of their mean size). On those molecules ωB97M-V (7%) and CCSD(T) (5%) met our marks. The highest step of one atom's removal didn't predict the measured activation energies of eight whole etches of Si and SiO₂, and missed our mark. Three of those, all by halogens or their atoms, had a stage for which no path to a stable product was found, and the other five were off by 0.8 eV on average (about 80%). RPBE has no dispersion term, so can put a state that dispersion binds, as it does a large adsorbed molecule, far too high. The methods' agreement is therefore also counted without it. A value “on a cluster” is a hybrid's on the slab, corrected to the named method on a cluster that is cut from it, and so isn't independent of that hybrid's."}], "members": [{"member": "0, (*Ge)₂(*GeH)SiF, bond to *GeH (a dimer bond)", "note": "Its own record lists a doubt.", "r²SCAN+rVV10": 1.0, "HSE06-D3(BJ)": 1.15, "rev-vdW-DF2": 0.97, "RPBE": 1.32, "ωB97M-V": 1.15}, {"member": "1, (*Ge)₂SiF₂, bond to *Ge (a back bond)", "note": "Its own record lists a doubt.", "r²SCAN+rVV10": 1.07, "CCSD(T) on a cluster": 1.52, "HSE06-D3(BJ)": 1.33, "rev-vdW-DF2": 1.12, "RPBE": 1.47, "ωB97M-V": 1.39}, {"member": "2, (*Ge)SiF₃, bond to *Ge (a back bond)", "note": "Its own record lists a doubt. Earlier steps left its group in a pit, and the value includes the relief of any strain there.", "r²SCAN+rVV10": 1.12, "CCSD(T) on a cluster": 1.52, "HSE06-D3(BJ)": 1.37, "rev-vdW-DF2": 1.18, "RPBE": 1.53, "ωB97M-V": 1.38}], "agreement": {"margin": 0.03, "all methods but RPBE and CCSD(T) on a cluster": {"on_each_member's_sign": {"agree": 3, "disagree": 0}, "on_each_pair's_order": {"agree": 2, "disagree": 0, "too_close_to_tell": 1}}, "all methods": {"on_each_member's_sign": {"agree": 3, "disagree": 0}, "on_each_pair's_order": {"agree": 2, "disagree": 0, "too_close_to_tell": 1}}, "HSE06-D3(BJ) against r²SCAN+rVV10": {"on_each_member's_sign": {"agree": 3, "disagree": 0}, "on_each_pair's_order": {"agree": 3, "disagree": 0}, "mean_difference": 0.22, "mean_absolute_difference_as_percent_of_the_mean_size": 20.7, "mean_absolute_difference_in_changes_between_members_as_percent_of_their_mean_size": 91.7}, "rev-vdW-DF2 against r²SCAN+rVV10": {"on_each_member's_sign": {"agree": 3, "disagree": 0}, "on_each_pair's_order": {"agree": 3, "disagree": 0}, "mean_difference": 0.0267, "mean_absolute_difference_as_percent_of_the_mean_size": 4.4, "mean_absolute_difference_in_changes_between_members_as_percent_of_their_mean_size": 75.0}, "ωB97M-V against r²SCAN+rVV10": {"on_each_member's_sign": {"agree": 3, "disagree": 0}, "on_each_pair's_order": {"agree": 2, "disagree": 0, "too_close_to_tell": 1}, "mean_difference": 0.243, "mean_absolute_difference_as_percent_of_the_mean_size": 22.9, "mean_absolute_difference_in_changes_between_members_as_percent_of_their_mean_size": 141.7}, "RPBE against r²SCAN+rVV10": {"on_each_member's_sign": {"agree": 3, "disagree": 0}, "on_each_pair's_order": {"agree": 3, "disagree": 0}, "mean_difference": 0.377, "mean_absolute_difference_as_percent_of_the_mean_size": 35.4, "mean_absolute_difference_in_changes_between_members_as_percent_of_their_mean_size": 75.0}, "CCSD(T) on a cluster against r²SCAN+rVV10": {"on_each_member's_sign": {"agree": 2, "disagree": 0}, "on_each_pair's_order": {"agree": 0, "disagree": 0, "too_close_to_tell": 1}, "mean_difference": 0.425, "mean_absolute_difference_as_percent_of_the_mean_size": 38.8, "mean_absolute_difference_in_changes_between_members_as_percent_of_their_mean_size": 100.0}}}, {"quantity": "the adsorption energy, in eV", "methods_and_checks": [{"for": ["0, (*Ge)₂(*GeH)SiF, bond to *GeH (a dimer bond)"], "about": "Plane-wave PAW DFT on slabs in the DFT code, with no zero-point terms. A learned potential proposed the structures, r²SCAN+rVV10 converged them, and any other method is a single point on those. Where 17 saddles from the same search were set against experiments, mostly for small molecules on silicon and metals, r²SCAN+rVV10's energy from the gas was off by 0.38 eV on average (70% of their mean size), and too low in 16. Against seven measured activation energies of eliminations from silanes, halodisilanes and germanes in the gas, r²SCAN+rVV10 with zero-point terms was off by 0.18 eV on average (8%), and missed our mark on the changes between like reactions (0.28 eV off, or about 100% of their mean size). On those molecules ωB97M-V (7%) and CCSD(T) (5%) met our marks. The highest step of one atom's removal didn't predict the measured activation energies of eight whole etches of Si and SiO₂, and missed our mark. Three of those, all by halogens or their atoms, had a stage for which no path to a stable product was found, and the other five were off by 0.8 eV on average (about 80%). RPBE has no dispersion term, so can put a state that dispersion binds, as it does a large adsorbed molecule, far too high. The methods' agreement is therefore also counted without it."}, {"for": ["1, (*Ge)₂SiF₂, bond to *Ge (a back bond)", "2, (*Ge)SiF₃, bond to *Ge (a back bond)"], "about": "Plane-wave PAW DFT on slabs in the DFT code, with no zero-point terms. A learned potential proposed the structures, r²SCAN+rVV10 converged them, and any other method is a single point on those. Where 17 saddles from the same search were set against experiments, mostly for small molecules on silicon and metals, r²SCAN+rVV10's energy from the gas was off by 0.38 eV on average (70% of their mean size), and too low in 16. Against seven measured activation energies of eliminations from silanes, halodisilanes and germanes in the gas, r²SCAN+rVV10 with zero-point terms was off by 0.18 eV on average (8%), and missed our mark on the changes between like reactions (0.28 eV off, or about 100% of their mean size). On those molecules ωB97M-V (7%) and CCSD(T) (5%) met our marks. The highest step of one atom's removal didn't predict the measured activation energies of eight whole etches of Si and SiO₂, and missed our mark. Three of those, all by halogens or their atoms, had a stage for which no path to a stable product was found, and the other five were off by 0.8 eV on average (about 80%). RPBE has no dispersion term, so can put a state that dispersion binds, as it does a large adsorbed molecule, far too high. The methods' agreement is therefore also counted without it. A value “on a cluster” is a hybrid's on the slab, corrected to the named method on a cluster that is cut from it, and so isn't independent of that hybrid's."}], "members": [{"member": "0, (*Ge)₂(*GeH)SiF, bond to *GeH (a dimer bond)", "note": "Its own record lists a doubt.", "r²SCAN+rVV10": -0.38, "HSE06-D3(BJ)": -0.32, "rev-vdW-DF2": -0.33, "RPBE": -0.07, "ωB97M-V": -0.36}, {"member": "1, (*Ge)₂SiF₂, bond to *Ge (a back bond)", "note": "Its own record lists a doubt.", "r²SCAN+rVV10": -0.3, "CCSD(T) on a cluster": -0.25, "HSE06-D3(BJ)": -0.24, "rev-vdW-DF2": -0.24, "RPBE": 0.03, "ωB97M-V": -0.28}, {"member": "2, (*Ge)SiF₃, bond to *Ge (a back bond)", "note": "Its own record lists a doubt. Earlier steps left its group in a pit, and the value includes the relief of any strain there.", "r²SCAN+rVV10": -0.28, "CCSD(T) on a cluster": -0.25, "HSE06-D3(BJ)": -0.23, "rev-vdW-DF2": -0.23, "RPBE": -0.01, "ωB97M-V": -0.26}], "agreement": {"margin": 0.03, "all methods but RPBE and CCSD(T) on a cluster": {"on_each_member's_sign": {"agree": 3, "disagree": 0}, "on_each_pair's_order": {"agree": 2, "disagree": 0, "too_close_to_tell": 1}}, "all methods": {"on_each_member's_sign": {"agree": 1, "disagree": 0, "too_close_to_tell": 2}, "on_each_pair's_order": {"agree": 2, "disagree": 0, "too_close_to_tell": 1}}, "HSE06-D3(BJ) against r²SCAN+rVV10": {"on_each_member's_sign": {"agree": 3, "disagree": 0}, "on_each_pair's_order": {"agree": 2, "disagree": 0, "too_close_to_tell": 1}, "mean_difference": 0.0567, "mean_absolute_difference_as_percent_of_the_mean_size": 17.7, "mean_absolute_difference_in_changes_between_members_as_percent_of_their_mean_size": 10.0}, "rev-vdW-DF2 against r²SCAN+rVV10": {"on_each_member's_sign": {"agree": 3, "disagree": 0}, "on_each_pair's_order": {"agree": 2, "disagree": 0, "too_close_to_tell": 1}, "mean_difference": 0.0533, "mean_absolute_difference_as_percent_of_the_mean_size": 16.7, "mean_absolute_difference_in_changes_between_members_as_percent_of_their_mean_size": 10.0}, "ωB97M-V against r²SCAN+rVV10": {"on_each_member's_sign": {"agree": 3, "disagree": 0}, "on_each_pair's_order": {"agree": 2, "disagree": 0, "too_close_to_tell": 1}, "mean_difference": 0.02, "mean_absolute_difference_as_percent_of_the_mean_size": 6.2, "mean_absolute_difference_in_changes_between_members_as_percent_of_their_mean_size": 0.0}, "RPBE against r²SCAN+rVV10": {"on_each_member's_sign": {"agree": 1, "disagree": 0, "too_close_to_tell": 2}, "on_each_pair's_order": {"agree": 2, "disagree": 0, "too_close_to_tell": 1}, "mean_difference": 0.303, "mean_absolute_difference_as_percent_of_the_mean_size": 94.8, "mean_absolute_difference_in_changes_between_members_as_percent_of_their_mean_size": 60.0}, "CCSD(T) on a cluster against r²SCAN+rVV10": {"on_each_member's_sign": {"agree": 2, "disagree": 0}, "on_each_pair's_order": {"agree": 0, "disagree": 0, "too_close_to_tell": 1}, "mean_difference": 0.04, "mean_absolute_difference_as_percent_of_the_mean_size": 13.8, "mean_absolute_difference_in_changes_between_members_as_percent_of_their_mean_size": null}}}, {"quantity": "the reaction energy, in eV", "methods_and_checks": [{"for": ["0, (*Ge)₂(*GeH)SiF, bond to *GeH (a dimer bond)"], "about": "Plane-wave PAW DFT on slabs in the DFT code, with no zero-point terms. A learned potential proposed the structures, r²SCAN+rVV10 converged them, and any other method is a single point on those. Where 17 saddles from the same search were set against experiments, mostly for small molecules on silicon and metals, r²SCAN+rVV10's energy from the gas was off by 0.38 eV on average (70% of their mean size), and too low in 16. Against seven measured activation energies of eliminations from silanes, halodisilanes and germanes in the gas, r²SCAN+rVV10 with zero-point terms was off by 0.18 eV on average (8%), and missed our mark on the changes between like reactions (0.28 eV off, or about 100% of their mean size). On those molecules ωB97M-V (7%) and CCSD(T) (5%) met our marks. The highest step of one atom's removal didn't predict the measured activation energies of eight whole etches of Si and SiO₂, and missed our mark. Three of those, all by halogens or their atoms, had a stage for which no path to a stable product was found, and the other five were off by 0.8 eV on average (about 80%). RPBE has no dispersion term, so can put a state that dispersion binds, as it does a large adsorbed molecule, far too high. The methods' agreement is therefore also counted without it."}, {"for": ["1, (*Ge)₂SiF₂, bond to *Ge (a back bond)", "2, (*Ge)SiF₃, bond to *Ge (a back bond)"], "about": "Plane-wave PAW DFT on slabs in the DFT code, with no zero-point terms. A learned potential proposed the structures, r²SCAN+rVV10 converged them, and any other method is a single point on those. Where 17 saddles from the same search were set against experiments, mostly for small molecules on silicon and metals, r²SCAN+rVV10's energy from the gas was off by 0.38 eV on average (70% of their mean size), and too low in 16. Against seven measured activation energies of eliminations from silanes, halodisilanes and germanes in the gas, r²SCAN+rVV10 with zero-point terms was off by 0.18 eV on average (8%), and missed our mark on the changes between like reactions (0.28 eV off, or about 100% of their mean size). On those molecules ωB97M-V (7%) and CCSD(T) (5%) met our marks. The highest step of one atom's removal didn't predict the measured activation energies of eight whole etches of Si and SiO₂, and missed our mark. Three of those, all by halogens or their atoms, had a stage for which no path to a stable product was found, and the other five were off by 0.8 eV on average (about 80%). RPBE has no dispersion term, so can put a state that dispersion binds, as it does a large adsorbed molecule, far too high. The methods' agreement is therefore also counted without it. A value “on a cluster” is a hybrid's on the slab, corrected to the named method on a cluster that is cut from it, and so isn't independent of that hybrid's."}], "members": [{"member": "0, (*Ge)₂(*GeH)SiF, bond to *GeH (a dimer bond)", "note": "Its own record lists a doubt.", "r²SCAN+rVV10": -1.48, "HSE06-D3(BJ)": -1.28, "rev-vdW-DF2": -1.29, "RPBE": -0.87, "ωB97M-V": -1.52}, {"member": "1, (*Ge)₂SiF₂, bond to *Ge (a back bond)", "note": "Its own record lists a doubt.", "r²SCAN+rVV10": -1.16, "CCSD(T) on a cluster": -1.11, "HSE06-D3(BJ)": -0.93, "rev-vdW-DF2": -0.97, "RPBE": -0.64, "ωB97M-V": -1.15}, {"member": "2, (*Ge)SiF₃, bond to *Ge (a back bond)", "note": "Its own record lists a doubt. Earlier steps left its group in a pit, and the value includes the relief of any strain there.", "r²SCAN+rVV10": -1.34, "CCSD(T) on a cluster": -1.38, "HSE06-D3(BJ)": -1.13, "rev-vdW-DF2": -1.2, "RPBE": -1.6, "ωB97M-V": -1.29}], "agreement": {"margin": 0.03, "all methods but RPBE and CCSD(T) on a cluster": {"on_each_member's_sign": {"agree": 3, "disagree": 0}, "on_each_pair's_order": {"agree": 3, "disagree": 0}}, "all methods": {"on_each_member's_sign": {"agree": 3, "disagree": 0}, "on_each_pair's_order": {"agree": 2, "disagree": 1}}, "HSE06-D3(BJ) against r²SCAN+rVV10": {"on_each_member's_sign": {"agree": 3, "disagree": 0}, "on_each_pair's_order": {"agree": 3, "disagree": 0}, "mean_difference": 0.213, "mean_absolute_difference_as_percent_of_the_mean_size": 16.1, "mean_absolute_difference_in_changes_between_members_as_percent_of_their_mean_size": 9.4}, "rev-vdW-DF2 against r²SCAN+rVV10": {"on_each_member's_sign": {"agree": 3, "disagree": 0}, "on_each_pair's_order": {"agree": 3, "disagree": 0}, "mean_difference": 0.173, "mean_absolute_difference_as_percent_of_the_mean_size": 13.1, "mean_absolute_difference_in_changes_between_members_as_percent_of_their_mean_size": 15.6}, "ωB97M-V against r²SCAN+rVV10": {"on_each_member's_sign": {"agree": 3, "disagree": 0}, "on_each_pair's_order": {"agree": 3, "disagree": 0}, "mean_difference": 0.00667, "mean_absolute_difference_as_percent_of_the_mean_size": 2.5, "mean_absolute_difference_in_changes_between_members_as_percent_of_their_mean_size": 28.1}, "RPBE against r²SCAN+rVV10": {"on_each_member's_sign": {"agree": 3, "disagree": 0}, "on_each_pair's_order": {"agree": 2, "disagree": 1}, "mean_difference": 0.29, "mean_absolute_difference_as_percent_of_the_mean_size": 34.9, "mean_absolute_difference_in_changes_between_members_as_percent_of_their_mean_size": 271.9}, "CCSD(T) on a cluster against r²SCAN+rVV10": {"on_each_member's_sign": {"agree": 2, "disagree": 0}, "on_each_pair's_order": {"agree": 1, "disagree": 0}, "mean_difference": 0.005, "mean_absolute_difference_as_percent_of_the_mean_size": 3.6, "mean_absolute_difference_in_changes_between_members_as_percent_of_their_mean_size": 50.0}}}]}